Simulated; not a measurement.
{"formula": "NiV2O6", "space_group": "C2/c", "property": "surface energy and band edges", "of": {"face": "(1 1 -1)", "termination": "O, with V at 0.36 Å beneath it as cut"}, "method": {"name": "r²SCAN+U (U = 2.4 eV on Ni and 1 eV on V) on a slab, with HSE06 for the band edges that are marked so", "program": "dft", "known_error": "Magnets with a gap are untested, and on ten faces of other crystals ionisation energies were on average 0.8 eV too low in r²SCAN and 0.4 eV off in HSE06, and up to 1.7 and 1.1 too low. No slab in those tests had a U."}, "notes": ["The slab was started in the crystal's magnetic order, and no other was tried at the face.", "The band edges are the crystal's own, and leave out the face's states in the gap.", "The moments are sizes, for each element's outermost atoms, however deep those lie. Each is within a sphere whose radius is about 0.4 of its atom's shortest bond, so a change in that bond at the face changes the value by that alone.", "The cut breaks 4.0 Ni–O (2.08 Å) and 4.0 V–O (1.76 Å) bonds per nm², for the two new faces together.", "With a U, the d or f electrons at a face may have several states, and no other was sought.", "The slab is bare and stoichiometric. A learned potential (PET-OMat) chose its cut and starting positions, from which r²SCAN+U relaxed it, with its middle held. A reconstruction may have been missed.", "The remaining notes are on the crystal's structure and ground state.", "In our tests on oxides of divalent Mn or Ni, the gap in r²SCAN with a U was mostly too narrow, by up to 1.8 eV.", "r²SCAN+U can choose the wrong magnetic order, or give one to a crystal that really has none."], "caution": "Some of these results are doubtful; see the notes after them.", "structure": {"cell": {"a": 9.902, "b": 8.893, "c": 5.742, "beta": 110.99}, "sites": [["Ni", "4e", 0, 0.0833, 0.25], ["V", "8f", 0.2039, 0.4078, 0.2427], ["O", "8f", 0.1138, 0.0809, 0.6392], ["O", "8f", 0.1386, 0.4896, 0.9436], ["O", "8f", 0.1466, 0.2331, 0.2248]], "relaxed_in": "r²SCAN+U (U = 2.4 eV on Ni and 1 eV on V)", "starting_structure": "a calculated one from the Materials Project", "slab": {"atoms": 90, "thickness_A": 23.7, "surface_cell": {"a": 6.65, "b": 7.54, "gamma": 96.2}}}, "values": {"surface_energy_J_per_m2": 0.55, "ionisation_energy_eV": 8.65, "electron_affinity_eV": 5.77, "ionisation_energy_hse06_eV": 9.35, "electron_affinity_hse06_eV": 5.43, "gap_at_face_eV": 2.47, "filled_surface_states_above_valence_top_eV": 0.42, "tensile_surface_stress_averaged_over_directions_N_per_m": -0.3, "outer_atoms_move_out_from_slab_middle_A": {"O": 1.14}, "moment_within_spheres_of_topmost_atoms_μB": {"Ni": 1.63}, "their_moment_within_spheres_in_the_crystal_μB": {"Ni": 1.7}}, "ground_state": {"method": "r²SCAN+U", "program": "dft", "energy_above_hull_meV_per_atom": 1, "magnetic_order": "ferromagnetic", "kind_of_order_is_decided_in_this_method": false}, "notes_on_the_results": {"notes": ["Relaxing moves O atoms by up to 2.8 Å, so the values are of a face that has rearranged, and may no longer end as it was cut.", "The remaining notes are on the crystal's structure and ground state.", "The magnetic order is undecided, since the lowest states are too close to rank with confidence.", "The gap depends on the order: in r²SCAN+U and on the same k-points, another state, with opposed spins and no net moment, has a gap that is 0.08 eV wider."]}, "run_times": {"this_property": ["The learned potential PET-OMat, first guess at the structure, which DFT may not use (18 atoms): 8 s on 4 vCPUs (AMD EPYC).", "The learned potential PET-OMat, screening and relaxations of candidate slabs, 4 runs: from 2.0 min (at most 96 atoms, 1 face) to 8.1 min (at most 96 atoms, 12 faces) on 16 vCPUs (AMD EPYC), summing to 19 min.", "r²SCAN+U relaxation in a fixed cell, 2 runs (spin-polarised, cell with vacuum): 48 s (54 atoms, 6 k-points, 8 steps) and 62 s (36 atoms, 9 k-points, 7 steps) on 16 vCPUs.", "r²SCAN+U single point (36 atoms, 16 k-points, spin-polarised, cell with vacuum): 4 s on one H100 GPU.", "r²SCAN+U single point, 2 runs (spin-polarised): 6 s (18 atoms, 4×4×4 k-mesh) and 42 s (54 atoms, 12 k-points, cell with vacuum) on 16 vCPUs (AMD EPYC).", "r²SCAN+U single point (18 atoms, 72 k-points, spin-polarised): 17 s on 4 vCPUs (Intel Xeon Gold 6455B).", "r²SCAN+U relaxation in a fixed cell, 4 runs (spin-polarised, cell with vacuum): from 33 s (54 atoms, 9 k-points, 6 steps) to 3.0 min (90 atoms, 9 k-points, 6 steps) on 16 vCPUs, summing to 6.1 min.", "r²SCAN+U single point, 7 runs (spin-polarised): from 24 s (18 atoms, 72 k-points) to 1.9 min (90 atoms, 12 k-points, cell with vacuum) on 16 vCPUs, summing to 7.1 min.", "r²SCAN+U single point (36 atoms, 6 k-points, spin-polarised, cell with vacuum): 53 s on 4 vCPUs (Intel Xeon 6975P-C).", "r²SCAN+U single point with band energies, 3 runs (spin-polarised, cell with vacuum): from 72 s (54 atoms, 16 k-points, bands at 29 k-points) to 5.3 min (90 atoms, 12 k-points, bands at 20 k-points) on 16 vCPUs, summing to 12 min.", "r²SCAN+U single point with band energies (18 atoms, 36 k-points, bands at 1 k-point, spin-polarised): 16 s on 4 vCPUs (Intel Xeon 6975P-C).", "HSE06 single point with band energies (18 atoms, 36 k-points, bands at 8 k-points, spin-polarised): 68 s on 16 vCPUs (Intel Xeon).", "HSE06 single point, 3 runs (spin-polarised, cell with vacuum): from 2.2 min (36 atoms, 6 k-points) to 8.0 min (54 atoms, 6 k-points) on 16 vCPUs (Intel Xeon), summing to 13 min.", "Together these used 16 vCPU-hours and 4 s of an H100.", "These runs were for 3 cuts of its faces together."]}}